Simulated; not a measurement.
{"formula": "La3Pt2Au4", "space_group": "C2/m", "property": "Mössbauer parameters", "of": {"nucleus": "197Au"}, "method": {"name": "r²SCAN", "program": "dft", "known_error": "Those of linear gold(I) were 11 to 38% too small, and those of square-planar gold(III) up to 1.9 mm/s off, most of all where the measured one is near zero."}, "notes": ["Spin–orbit coupling is left out, which can move the gradients at and beside Pt and Au. In our tests it moved some heavy elements' by next to nothing, and Bi's in Bi₂Se₃ by over half.", "Where the asymmetry is near 1, the signs and Vzz's axis say little.", "The line was fitted to shifts from −1.47 to +2.45 mm/s, so one outside that range may be further off."], "values": {"sites": {"Au1": {"isomer_shift_mm_per_s": null, "quadrupole_splitting_mm_per_s": 2.35, "Vzz_1e21_V_per_m2": 21.4, "asymmetry": 0.46, "Vzz_axis": "at 81° to its shortest bond (to Pt)"}, "Au2": {"isomer_shift_mm_per_s": null, "quadrupole_splitting_mm_per_s": -3.13, "Vzz_1e21_V_per_m2": -26.3, "asymmetry": 0.88, "Vzz_axis": "towards a neighbouring Pt"}}}, "structure": {"cell": {"a": 11.84, "b": 4.305, "c": 9.402, "beta": 116.95}, "sites": [["La", "2a", 0, 0, 0], ["La", "4i", 0.3177, 0, 0.3633], ["Pt", "4i", 0.3871, 0, 0.732], ["Au", "4i", 0.0154, 0, 0.3597], ["Au", "4i", 0.2658, 0, 0.9201]], "relaxed_in": "r²SCAN", "starting_structure": "a calculated one from the Alexandria database"}, "ground_state": {"method": "r²SCAN", "program": "dft", "energy_above_hull_meV_per_atom": 15, "magnetic_order": "none"}, "notes_on_the_results": {"notes": ["The parameters are for atoms at rest. Velocities are for the γ ray of 77.3 keV. The splitting has the sign of eQVzz, for the ground level's tabulated quadrupole moment Q of +547 mb (Stone, IAEA, INDC(NDS)-0833, 2021). A site's number counts its element's sites in the structure's order.", "At Au1 the isomer shift comes out as +5.20 mm/s.", "At Au2 the isomer shift comes out as +4.53 mm/s.", "By Löwdin's projections in the DFT code, Au1's d orbitals hold 9.65 electrons, and dxy + dx²−y² − (dxz + dyz)/2 − dz² is −0.02, with z along the axis of Vzz; Au2's d orbitals hold 9.68 electrons, and dxy + dx²−y² − (dxz + dyz)/2 − dz² is +0.01, with z along the axis of Vzz. These counts move charge from anions to cations, so they compare only between sites with like neighbours, and to about 0.03 electron. A positive imbalance makes Vzz more positive, but uneven p orbitals, which aren't counted, often outweigh it.", "The isomer shift is against a source in Pt, from the density at the nucleus by a straight line that is fitted to the measured shifts of 12 sites. It misses those by nearly a fifth of their range, so the shift isn't given as a value."]}, "run_times": {"this_property": ["r²SCAN single point with electric field gradients (9 atoms, 1,920 k-points): 1.8 min on 16 vCPUs (Intel Xeon).", "r²SCAN single point with electric field gradients on a coarser k-mesh as a check (9 atoms, 972 k-points): 2.5 min on 4 vCPUs (Intel Xeon).", "r²SCAN single point (9 atoms, 480 k-points): 23 s on 16 vCPUs (AMD EPYC).", "Together these used 45 vCPU-minutes."]}}